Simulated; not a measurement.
{"formula": "KGd(SO4)2·H2O", "space_group": "P2_1/c", "property": "Bader charges", "method": {"name": "r²SCAN, with Bader's analysis of the density", "program": "our DFT code", "known_error": "In our tests on over 100 crystals, our DFT code's and VASP's mean charges of an element differed by 0.01 e in the median, and by about 0.3 e at most, in perchlorates, where our DFT code's match a calculation with all the electrons."}, "notes": ["Sites are numbered by element in the order of the structure's list, and are given only where an element's atoms differ by 0.05 e or more.", "A Bader charge is not an oxidation state: in a salt it's usually smaller, and in an alloy it also counts how the atoms share the space.", "Our own script averages the atoms' charges, and gives any maximum of the density on a bond between two like atoms of a non-metal or metalloid to those atoms.", "The remaining notes are on the crystal's structure and ground state.", "The gap in r²SCAN is typically 20 to 30% too narrow, by our tests.", "r²SCAN can choose the wrong magnetic order, or give one to a crystal that really has none."], "caution": "The crystal's structure or ground state is in some doubt; see the notes after the results.", "structure": {"cell": {"a": 10.18, "b": 8.283, "c": 10.354, "beta": 118.96}, "sites": [["K", "4e", 0.2075, 0.1702, 0.1853], ["Gd", "4e", 0.2546, 0.6421, 0.0407], ["H", "4e", 0.3201, 0.5136, 0.4783], ["H", "4e", 0.4381, 0.5502, 0.6381], ["S", "4e", 0.051, 0.635, 0.1835], ["S", "4e", 0.4932, 0.206, 0.5959], ["O", "4e", 0.0596, 0.7407, 0.5838], ["O", "4e", 0.0827, 0.7067, 0.3257], ["O", "4e", 0.102, 0.0657, 0.3839], ["O", "4e", 0.1626, 0.5099, 0.2014], ["O", "4e", 0.3356, 0.5762, 0.564], ["O", "4e", 0.3774, 0.6173, 0.8995], ["O", "4e", 0.4006, 0.0938, 0.6298], ["O", "4e", 0.4043, 0.2143, 0.9542], ["O", "4e", 0.4466, 0.6727, 0.283]], "relaxed_in": "r²SCAN", "starting_structure": "a calculated one from the Materials Project"}, "values": {"mean_charges_e": {"K": 0.91, "Gd": 2.33, "H": 0.64, "S": 4.09, "O": -1.41}, "charges_of_unlike_sites_e": {"O1": -1.42, "O2": -1.44, "O3": -1.44, "O4": -1.42, "O5": -1.24, "O6": -1.43, "O7": -1.43, "O8": -1.43, "O9": -1.44}, "mean_basin_volumes_Å3": {"K": 20.5, "Gd": 14.1, "H": 2.0, "S": 3.4, "O": 15.8}}, "ground_state": {"method": "r²SCAN", "program": "our DFT code", "energy_above_hull_meV_per_atom": 0, "magnetic_order": "ferromagnetic", "kind_of_order_is_decided_in_this_method": false}, "notes_on_the_results": {"notes": ["The remaining notes are on the crystal's structure and ground state.", "The magnetic order is undecided, since the lowest states are too close to rank with confidence."]}, "run_times": {"this_property": ["Our DFT code, r²SCAN single point with Bader charges (60 atoms, 60 k-points, spin-polarised): 2.9 min on 16 vCPUs (AMD EPYC)."]}}